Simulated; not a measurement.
{"formula": "Sr2MgSbAs", "space_group": "Cmc2_1", "property": "Mössbauer parameters", "of": {"nucleus": "121Sb"}, "method": {"name": "r²SCAN+rVV10", "program": "dft", "known_error": "In our tests its isomer shifts missed 16 measured ones by 0.5 mm/s on average, and its quadrupole couplings missed 83 measured ones of various elements, three of them Sb's, by 10% in the median."}, "notes": ["The parameters are for atoms at rest. Velocities are for the γ ray of 37.13 keV. The coupling is eQVzz, for the ground level's tabulated quadrupole moment Q of −543 mb (Stone, IAEA, INDC(NDS)-0833, 2021).", "The isomer shift is against InSb, from the density at the nucleus by a straight line that is fitted to the measured shifts of 16 sites. In our tests that line put InSb itself at +0.47 mm/s, and not at zero. How well it ranks similar crystals hasn't been tested.", "Spin–orbit coupling is left out, which can move the gradients at and beside Sb. In our tests it moved some heavy elements' by next to nothing, and Bi's in Bi₂Se₃ by over half.", "The remaining notes are on the crystal's structure and ground state.", "The gap in r²SCAN+rVV10 is typically 20 to 30% too narrow, by our tests."], "values": {"sites": {"Sb": {"isomer_shift_mm_per_s": 1.52, "quadrupole_coupling_mm_per_s": 5.3, "Vzz_1e21_V_per_m2": -12.1, "asymmetry": 0.72, "Vzz_axis": "along a"}}}, "structure": {"cell": {"a": 4.555, "b": 17.025, "c": 8.041}, "sites": [["Sr", "4a", 0, 0.0393, 0], ["Sr", "4a", 0, 0.2129, 0.3603], ["Mg", "4a", 0, 0.403, 0.1572], ["Sb", "4a", 0, 0.4332, 0.7966], ["As", "4a", 0, 0.1697, 0.7377]], "relaxed_in": "r²SCAN+rVV10", "starting_structure": "a calculated one from the Open Quantum Materials Database"}, "ground_state": {"method": "r²SCAN+rVV10", "program": "dft", "energy_above_hull_meV_per_atom": 5, "magnetic_order": "none"}, "notes_on_the_results": {"notes": ["By Löwdin's projections, Sb's valence shell holds 1.51 s and 4.25 p electrons, of which the p orbital along the axis of Vzz holds 1.44 electrons, and the two across it 1.41 each on average. These counts move charge from anions to cations, so they compare only between sites with like neighbours, and to about 0.03 electron. In our tests an imbalance of under 0.2 electron followed the gradient poorly. In a few test crystals an s electron was worth about −19 mm/s of shift, and a p electron +1."]}, "run_times": {"this_property": ["r²SCAN+rVV10 single point with electric field gradients (10 atoms, 144 k-points): 31 s on 4 vCPUs (AMD EPYC).", "r²SCAN+rVV10 single point (10 atoms, 144 k-points): 41 s on 4 vCPUs (AMD EPYC).", "Together these used 4.8 vCPU-minutes."]}}